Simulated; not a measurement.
{"formula": "AgGaSe2", "space_group": "I-42d", "property": "the elastic constants, and the bulk, shear and Young's moduli", "method": {"name": "small strains, starting from the crystal as relaxed in SCAN", "program": "VASP 6.6.1", "run_in": "SCAN", "as_run": ["VASP strained the relaxed crystal, in SCAN."], "in_general": "The cell is strained slightly along each independent direction, its atoms are relaxed, and the elastic constants are read from the stresses, in the ground state's own method and magnetic order. The moduli are Hill's means for a dense polycrystal at 0 K. They say how a perfect crystal gives at first, and nothing of when it yields or breaks. Our DFT code, VASP or ABINIT gives the forces and stresses, and our own scripts fit the constants to them. Outside our DFT code they also relax the atoms, and they correct VASP's stress for its cutoff."}, "notes": ["VASP strained the relaxed crystal, in SCAN."], "structure": {"cell": {"a": 5.981, "c": 11.047}, "sites": [["Ag", "4a", 0, 0, 0], ["Ga", "4b", 0, 0, 0.5], ["Se", "8d", 0.2805, 0.25, 0.125]], "relaxed_in": "SCAN", "starting_structure": "a measured one from the Crystallography Open Database"}, "values": {"bulk_modulus_in_GPa": 59, "shear_modulus_in_GPa": 18, "Young's_modulus_in_GPa": 50}, "notes_on_the_results": {"notes": ["Elastic constants in GPa (atoms relaxed under strains of about 1%, x along a and y in the plane of a and b): C₁₁ = 78.0, C₁₂ = 49.7, C₁₃ = 51.0, C₃₃ = 70.7, C₄₄ = 21.4, C₆₆ = 29.1.", "A polycrystal, by Hill's mean: bulk modulus 58.8 GPa, shear modulus 18.3 GPa, Young's modulus 49.7 GPa, Poisson's ratio 0.36."]}, "run_times": {"this_calculation": ["The learned potential PET-OMat, finite-difference Hessian to precondition DFT's relaxation, 5 runs (8 atoms): 9 to 11 s each on 4 vCPUs (AMD EPYC), summing to 53 s.", "VASP, SCAN relaxation in a fixed cell for the elastic constants, 5 runs (8 atoms, 245 k-points): from 4.5 min (2 steps) to 44 min (7 steps) on 16 vCPUs (Intel Xeon), summing to 95 min.", "VASP, SCAN single point for the elastic constants (8 atoms, 245 k-points): 6.3 min on 4 vCPUs (Intel Xeon).", "Together these used 26 vCPU-hours."]}}